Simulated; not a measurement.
{"property": "core-level binding energies and their shifts (XPS)", "surface": "bare Mo(110)", "species": "GaEt3 (triethylgallium), after a reaction on the surface. It is split into C4H10Ga (bonded to the surface's Mo) and C2H5 (bonded to the surface's Mo). Within the adsorbate 1 Ga–C bond opened.", "structure_from": "r²SCAN+rVV10 in our DFT code relaxed it, after a search with a learned potential. That search was for the whole adsorbate and met this product on the way, so other products may lie lower, and the barrier to it wasn't calculated. In that functional it lies at -3.26 eV from the clean slab and the free adsorbate.", "series": ["Core levels of the products of the adsorption of compounds of Ga on bare Mo(110), changing the ligands", "Core levels of the products of the adsorption of GaEt3 on the close-packed faces of bare metals, changing the metal", "Core levels of the products of the adsorption of GaEt3 on the metals, nitrides and oxides that meet in selective deposition, changing the surface"], "slab": "The slab was cut from the bulk crystal, with 4 atomic layers. The lowest 2 are held at the bulk's places. Here its cell has 64 Mo, Ga, 6 C and 15 H in all, on 1.12 nm², which makes 0.89 of the added species per nm².", "definition": "A binding energy is the energy that takes one electron out of that atom's core shell, with the other electrons relaxed and the nuclei held, as in the main line of an X-ray photoelectron spectrum (XPS). It counts from the Fermi level. For a shift from a gas, the clean face's work function is added. A shift is this line less the other, so that a positive one is a higher binding energy. Its initial-state part is the change in the depth of the shell's Kohn–Sham level without a hole, and its final-state part is the rest, which is negative where the hole is better screened. Satellites, multiplets and vibrations are left out.", "method": "Plane-wave PAW DFT in VASP 6.6.1, in r²SCAN, RPBE and PBEsol, all on that one structure, with a cutoff of 450 eV, real-space projectors, Gaussian smearing of 0.15 eV, a Γ-centred 3×3 mesh, and the Coulomb kernel cut off across the vacuum. The PAW files are Mo_sv, Ga_d, C and H. Each energy is the difference of two self-consistent total energies, with and without the hole (ΔSCF). The hole is spherical and has no spin, and the rest of the core is frozen. The runs have no spin. The electron goes to the Fermi level. Our own classical correction, for a charge and its mirror image with the calculated dipole, takes out the repulsion of the hole's periodic images. Charges are Bader's, from critic2, and count the hole's own. They're only a rough guide to a shift, since a hole makes its atom's basin swell, and the border between two atoms of one element moves easily. So a species' gain of Bader electrons overstates what the hole draws from the slab, most of all where its atom is bonded to the surface. A bond here is a distance within about 0.4 Å of the sum of two covalent radii.", "scale": "The calculation gives only differences, so each functional is made to match one measured line of each element, which no shift depends on: Ga 2p3/2 at 1116.4 eV from the Fermi level in gallium (as given by the X-Ray Data Booklet); C 1s at 290.84 eV in CH4 gas (as given by Wang and Chong, 2025); Mo 3d5/2 at 227.9 eV from the Fermi level in molybdenum (as given by the X-Ray Data Booklet).", "known_errors": "Our lab check was on faces of metals, clean and with atoms or small molecules. r²SCAN missed 19 measured shifts of the substrate's own top atoms by 0.07 eV on average, or 20% of their mean size (RPBE by 0.06 eV and PBEsol by 0.06 eV), and by 0.1 at most, and had the right sign in 15 of the 15 of 0.2 eV or more. It missed 34 binding energies by 0.20 eV on average, or 0.05% (RPBE by 0.26 eV and PBEsol by 0.27 eV), and by 0.7 at most. In a change of those from one species or surface to another it missed by 0.29 eV, or 23% of the changes' mean size. That met our own marks. It had no case like this one, with such a species on this sort of substrate, so these values' errors may be larger. The scale of Ga is set in a metallic crystal, and carries over to other materials less well. On such scales r²SCAN's binding energies of gases were off from measurements by -0.1 to +0.1 eV for Sn, -1.2 to -0.3 eV for Ti, -1.1 to -0.3 eV for Cr, +0.3 to +0.4 eV for Fe and +0.2 to +0.9 eV for Co (at most 0.3%), and no other element was tested. A distance between such a line and another element's has that error too, and shifts between like compounds should be surer. On the molecules by which we chose the PAW files, r²SCAN's shifts differed on average from those of all-electron PySCF, whose whole core relaxes, by 0.04 eV for Ga (2%; 4 molecules; 0.29 eV in the final-state part alone), 0.05 eV for C (1%; 10 molecules; 0.03 eV in the final-state part alone) and 0.17 eV for Mo (3%; 4 molecules; 0.04 eV in the final-state part alone). In tests on Al, Cu or Ru, a line moved by 0.02 eV on average and 0.07 at most with the holes twice as far apart, at the same coverage (6 holes, in PBEsol); by 0.01 eV on average and 0.02 at most with a finer k-mesh (6 holes, in PBEsol); by 0.04 eV on average and 0.14 at most with a cutoff of 600 eV and exact projectors (6 holes, in r²SCAN). At the top of a tall species the holes' distance moved one by 0.11 eV. No thicker slab of a metal was tested. No shift of a surface species from a free molecule was checked against measurements, and such a one also has the error of the face's vacuum level. The lines are for this coverage, and include the field of the species in the other cells. In three PBEsol tests outside metals, a quarter of the coverage moved a line by 0.14 to 0.37 eV, or 14 to 27% of the species' change to the vacuum level. A line also depends on its structure: bonds 0.02 Å shorter moved one molecule's Hf 4f by 0.22 eV.", "substrate": {"about": "Its own lines are of a hole in a supercell of 64 atoms of the bulk crystal, at the slab's calculated lattice. The scales' crystals have lattices of their own, so even a pure metal's line can differ a little from the one that sets its scale.", "binding_energy_eV": {"Mo 3d5/2": {"r²SCAN": 227.9, "RPBE": 227.9, "PBEsol": 227.9}}, "clean_face's_work_function_eV": {"r²SCAN": 4.63, "RPBE": 4.45, "PBEsol": 4.74}, "work_function_with_the_species_in_r²SCAN_eV": 3.8}, "lines": [{"line": "Ga 2p3/2", "atom": "Ga1", "which_is": "Ga in C4H10Ga, bonded to 2 C, and to 4 Mo of the surface", "atoms_like_it_with_itself": 1, "bond_lengths_ang": {"C": [1.99, 2.22], "surface Mo": [2.65, 2.71, 2.74, 3.06]}, "height_over_the_clean_face's_outermost_heavy_atom_ang": 2.1, "binding_energy_eV": {"r²SCAN": 1115.99, "RPBE": 1116.02, "PBEsol": 1116.0}, "shifts": [{"from": "free GaEt3's Ga bonded to 3 C", "eV": {"r²SCAN": -2.14, "RPBE": -2.15, "PBEsol": -1.92}, "initial-state_part_in_r²SCAN_eV": 1.05, "final-state_part_in_r²SCAN_eV": -3.19}], "in_r²SCAN": {"bader_charge_without_and_with_the_hole_e": [0.44, 0.32], "species'_gain_of_bader_electrons_with_the_hole": 1.07, "correction_for_the_hole's_images_already_included_eV": 0.0}}, {"line": "C 1s", "atom": "C2", "which_is": "C in C2H5, bonded to 2 H and C, and to 3 Mo of the surface", "atoms_like_it_with_itself": 1, "bond_lengths_ang": {"H": [1.12, 1.12], "C": [1.52], "surface Mo": [2.26, 2.46, 2.48]}, "height_over_the_clean_face's_outermost_heavy_atom_ang": 1.8, "binding_energy_eV": {"r²SCAN": 284.6, "RPBE": 284.64, "PBEsol": 284.72}, "shifts": [{"from": "free GaEt3's C bonded to 2 H, C and Ga", "eV": {"r²SCAN": -0.25, "RPBE": -0.36, "PBEsol": -0.14}, "initial-state_part_in_r²SCAN_eV": 2.57, "final-state_part_in_r²SCAN_eV": -2.82}], "in_r²SCAN": {"bader_charge_without_and_with_the_hole_e": [-0.48, -1.23], "species'_gain_of_bader_electrons_with_the_hole": 0.67, "correction_for_the_hole's_images_already_included_eV": 0.0}}, {"line": "C 1s", "atom": "C3", "which_is": "C in C4H10Ga, bonded to 2 H, C and Ga, and to Mo of the surface", "atoms_like_it_with_itself": 1, "bond_lengths_ang": {"H": [1.09, 1.15], "C": [1.52], "Ga": [2.22], "surface Mo": [2.34]}, "height_over_the_clean_face's_outermost_heavy_atom_ang": 2.6, "binding_energy_eV": {"r²SCAN": 283.7, "RPBE": 283.74, "PBEsol": 283.83}, "shifts": [{"from": "free GaEt3's C bonded to 2 H, C and Ga", "eV": {"r²SCAN": -1.15, "RPBE": -1.26, "PBEsol": -1.04}, "initial-state_part_in_r²SCAN_eV": 1.96, "final-state_part_in_r²SCAN_eV": -3.11}], "in_r²SCAN": {"bader_charge_without_and_with_the_hole_e": [-0.39, -1.19], "species'_gain_of_bader_electrons_with_the_hole": 0.7, "correction_for_the_hole's_images_already_included_eV": -0.01}}, {"line": "C 1s", "atom": "C4", "which_is": "C in C2H5, bonded to 3 H and C, and to Mo of the surface", "atoms_like_it_with_itself": 1, "bond_lengths_ang": {"H": [1.09, 1.09, 1.15], "C": [1.52], "surface Mo": [2.53]}, "height_over_the_clean_face's_outermost_heavy_atom_ang": 2.6, "binding_energy_eV": {"r²SCAN": 285.04, "RPBE": 285.04, "PBEsol": 285.02}, "shifts": [{"from": "free GaEt3's C bonded to 3 H and C", "eV": {"r²SCAN": -0.65, "RPBE": -0.79, "PBEsol": -0.58}, "initial-state_part_in_r²SCAN_eV": 2.2, "final-state_part_in_r²SCAN_eV": -2.85}], "in_r²SCAN": {"bader_charge_without_and_with_the_hole_e": [-0.06, -1.13], "species'_gain_of_bader_electrons_with_the_hole": 0.6, "correction_for_the_hole's_images_already_included_eV": -0.01}}, {"line": "C 1s", "atom": "C5", "which_is": "C in C4H10Ga, bonded to 2 H, C and Ga", "atoms_like_it_with_itself": 1, "bond_lengths_ang": {"H": [1.09, 1.09], "C": [1.53], "Ga": [1.99]}, "height_over_the_clean_face's_outermost_heavy_atom_ang": 3.9, "binding_energy_eV": {"r²SCAN": 283.7, "RPBE": 283.79, "PBEsol": 283.84}, "shifts": [{"from": "free GaEt3's C bonded to 2 H, C and Ga", "eV": {"r²SCAN": -1.15, "RPBE": -1.22, "PBEsol": -1.03}, "initial-state_part_in_r²SCAN_eV": 1.0, "final-state_part_in_r²SCAN_eV": -2.15}], "in_r²SCAN": {"bader_charge_without_and_with_the_hole_e": [-0.3, -1.13], "species'_gain_of_bader_electrons_with_the_hole": 0.73, "correction_for_the_hole's_images_already_included_eV": -0.08}}, {"line": "C 1s", "atom": "C6", "which_is": "C in C4H10Ga, bonded to 3 H and C", "atoms_like_it_with_itself": 1, "bond_lengths_ang": {"H": [1.09, 1.09, 1.09], "C": [1.53]}, "height_over_the_clean_face's_outermost_heavy_atom_ang": 4.2, "doubt": "The hole draws much of an electron from the slab, although it lies over 4 Å above the surface. That state may be weak in a spectrum, whose main line would then lie higher.", "binding_energy_eV": {"r²SCAN": 284.68, "RPBE": 284.74, "PBEsol": 284.68}, "shifts": [{"from": "free GaEt3's C bonded to 3 H and C", "eV": {"r²SCAN": -1.01, "RPBE": -1.09, "PBEsol": -0.93}, "initial-state_part_in_r²SCAN_eV": 0.81, "final-state_part_in_r²SCAN_eV": -1.82}], "in_r²SCAN": {"bader_charge_without_and_with_the_hole_e": [0.04, -1.08], "species'_gain_of_bader_electrons_with_the_hole": 0.62, "correction_for_the_hole's_images_already_included_eV": -0.12}}, {"line": "C 1s", "atom": "C7", "which_is": "C in C4H10Ga, bonded to 3 H and C", "atoms_like_it_with_itself": 1, "bond_lengths_ang": {"H": [1.09, 1.09, 1.1], "C": [1.52]}, "height_over_the_clean_face's_outermost_heavy_atom_ang": 3.5, "binding_energy_eV": {"r²SCAN": 284.66, "RPBE": 284.67, "PBEsol": 284.62}, "shifts": [{"from": "free GaEt3's C bonded to 3 H and C", "eV": {"r²SCAN": -1.03, "RPBE": -1.16, "PBEsol": -0.98}, "initial-state_part_in_r²SCAN_eV": 1.22, "final-state_part_in_r²SCAN_eV": -2.25}], "in_r²SCAN": {"bader_charge_without_and_with_the_hole_e": [0.03, -1.1], "species'_gain_of_bader_electrons_with_the_hole": 0.63, "correction_for_the_hole's_images_already_included_eV": -0.05}}, {"line": "Mo 3d5/2", "atom": "Mo8", "which_is": "surface Mo bonded to H and 10 Mo, and to 2 C of the species", "atoms_like_it_with_itself": 1, "bond_lengths_ang": {"H": [2.06], "Mo": "2.71 to 3.16", "species C": [2.26, 2.53]}, "height_over_the_clean_face's_outermost_heavy_atom_ang": 0.1, "binding_energy_eV": {"r²SCAN": 227.86, "RPBE": 227.85, "PBEsol": 227.86}, "shifts": [{"from": "the substrate's own line", "eV": {"r²SCAN": -0.03, "RPBE": -0.05, "PBEsol": -0.04}, "initial-state_part_in_r²SCAN_eV": 0.04, "final-state_part_in_r²SCAN_eV": -0.07}], "in_r²SCAN": {"bader_charge_without_and_with_the_hole_e": [0.26, -0.19], "correction_for_the_hole's_images_already_included_eV": 0.0}}, {"line": "Mo 3d5/2", "atom": "Mo9", "which_is": "surface Mo bonded to H and 10 Mo, and to C and Ga of the species", "atoms_like_it_with_itself": 1, "bond_lengths_ang": {"H": [2.04], "Mo": "2.75 to 3.25", "species C": [2.34], "species Ga": [2.74]}, "height_over_the_clean_face's_outermost_heavy_atom_ang": 0.2, "binding_energy_eV": {"r²SCAN": 228.0, "RPBE": 227.95, "PBEsol": 227.96}, "shifts": [{"from": "the substrate's own line", "eV": {"r²SCAN": 0.1, "RPBE": 0.05, "PBEsol": 0.06}, "initial-state_part_in_r²SCAN_eV": 0.22, "final-state_part_in_r²SCAN_eV": -0.12}], "in_r²SCAN": {"bader_charge_without_and_with_the_hole_e": [0.24, -0.2], "correction_for_the_hole's_images_already_included_eV": 0.0}}, {"line": "Mo 3d5/2", "atom": "Mo10", "which_is": "surface Mo bonded to 10 Mo, and to C of the species", "atoms_like_it_with_itself": 2, "bond_lengths_ang": {"Mo": "2.67 to 3.12", "species C": [2.46]}, "height_over_the_clean_face's_outermost_heavy_atom_ang": 0.0, "binding_energy_eV": {"r²SCAN": 227.73, "RPBE": 227.71, "PBEsol": 227.72}, "shifts": [{"from": "the substrate's own line", "eV": {"r²SCAN": -0.17, "RPBE": -0.18, "PBEsol": -0.18}, "initial-state_part_in_r²SCAN_eV": -0.03, "final-state_part_in_r²SCAN_eV": -0.14}], "in_r²SCAN": {"bader_charge_without_and_with_the_hole_e": [0.1, -0.33], "correction_for_the_hole's_images_already_included_eV": 0.0}}, {"line": "Mo 3d5/2", "atom": "Mo11", "which_is": "surface Mo bonded to 10 Mo, and to Ga of the species", "atoms_like_it_with_itself": 3, "bond_lengths_ang": {"Mo": "2.62 to 3.28", "species Ga": [2.65]}, "height_over_the_clean_face's_outermost_heavy_atom_ang": -0.1, "binding_energy_eV": {"r²SCAN": 227.55, "RPBE": 227.55, "PBEsol": 227.55}, "shifts": [{"from": "the substrate's own line", "eV": {"r²SCAN": -0.34, "RPBE": -0.35, "PBEsol": -0.34}, "initial-state_part_in_r²SCAN_eV": -0.26, "final-state_part_in_r²SCAN_eV": -0.08}], "in_r²SCAN": {"bader_charge_without_and_with_the_hole_e": [-0.05, -0.51], "range_of_the_like_atoms'_initial-state_shifts_from_this_one_eV": [-0.03, 0.27], "correction_for_the_hole's_images_already_included_eV": 0.0}}], "agreement_of_the_functionals": {"shifts_whose_sign_they_agree_on": 9, "shifts_whose_sign_they_disagree_on": 0, "other_shifts_within_0.1_eV_of_zero_in_one_or_more": 2, "their_mean_span": "0.13 eV, or 18% of the shifts' mean size"}, "clean_face's_top_atoms'_binding_energies_in_r²SCAN_eV": ["Mo bonded to 10 Mo, 0.0 Å deep: 227.71", "Mo bonded to 14 Mo, 2.1 Å deep: 228.03"], "structure": {"about": "In Å, with z along the outward normal. The atoms with lines are numbered, and the rest of the species and the slab's nearest atoms follow.", "cell_ang": [[10.891, 0.0, 0.0], [-3.63, 10.268, 0.0], [0.0, 0.0, 22.0]], "atoms": ["Ga1 0.00 0.00 0.00", "C2 -3.81 -3.07 -0.26", "C3 -1.69 1.34 0.52", "C4 -2.76 -3.80 0.55", "C5 0.82 -0.17 1.80", "C6 1.75 0.99 2.12", "C7 -2.68 0.61 1.40", "Mo8 -2.60 -3.91 -1.97", "Mo9 -1.66 1.21 -1.82", "Mo10 -5.32 -3.88 -2.03", "Mo11 -0.80 -1.38 -2.11", "H -3.19 -4.59 1.17", "H -1.97 -4.36 -0.06", "H -2.16 -3.11 1.15", "H -3.82 -1.98 0.02", "H -4.84 -3.42 0.03", "H 1.22 1.95 2.08", "H 2.19 0.89 3.11", "H 2.56 1.05 1.39", "H 1.36 -1.12 1.81", "H 0.02 -0.25 2.54", "H -3.46 0.13 0.81", "H -2.19 -0.17 2.00", "H -3.17 1.29 2.11", "H -1.03 1.99 1.10", "H -2.27 2.11 -0.10", "Mo -3.54 -1.37 -2.05", "Mo -1.71 -2.64 -4.22", "Mo 0.11 -0.05 -4.19", "Mo -2.59 3.81 -2.10", "Mo -4.41 -2.63 -4.20", "Mo 0.15 -3.90 -2.08", "Mo -6.24 -5.19 -4.21", "Mo -8.02 -3.89 -2.06", "Mo 1.09 1.29 -2.12", "Mo 1.91 -1.32 -1.99", "Mo -3.51 -5.18 -4.19", "Mo -1.69 -6.49 -2.09", "Mo -4.42 1.19 -2.08", "Mo -4.41 -6.49 -2.09", "Mo -6.31 -1.29 -2.08", "Mo -0.77 2.51 -4.19", "Mo -2.60 -0.05 -4.21", "Mo 1.04 -2.62 -4.20", "Mo -7.15 -2.62 -4.19", "Mo -7.12 -6.44 -2.06", "Mo -0.78 -5.19 -4.21", "Mo -3.47 2.49 -4.19"]}, "run_times": ["the ground state of a slab in VASP, in PBEsol and then RPBE and then r²SCAN (86 atoms): 1,972 s on 16 vCPUs (AMD EPYC).", "a core hole of a slab in VASP, in PBEsol and then RPBE and then r²SCAN, 11 runs (86 atoms): 2,072 to 4,917 s each on 16 vCPUs (AMD EPYC, Intel Xeon)."]}